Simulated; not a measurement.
{"formula": "DyHoNBr3", "space_group": "C2/m", "property": "orbital make-up of the electronic states", "method": {"name": "r²SCAN+rVV10, with Löwdin's projections of the states", "program": "our DFT code", "known_error": "In our tests on 61 crystals, our DFT code and VASP agreed within 0.05 eV on a centre and 1 point on a share nine times in ten, but another choice of orbitals often changes a share by 10 to 60% of itself, and typically moves a centre by 0.1 eV, or by 0.3 for an early metal's d and 0.7 for a metal's p."}, "notes": ["Our DFT code projects the states on free atoms' orbitals, made orthogonal by Löwdin's method, and our own script averages over energy, so counts and shares are approximate.", "A shell's centre is the mean energy of the middle 80% of its filled states, over all its element's atoms, and its marks are the means around their 10% and 90% points. Its count includes its share of the bonds, so a formally empty shell has one too.", "What a shell has below the lowest energy that is counted, as in the 2s bands of N, O and F, is left out, so its count can be short.", "Energies are from the valence-band top, and states are counted down to −12 eV. A shell may have gaps between its marks, so its centre is a mean and needn't be a level. Weight in a distant band can pull a mark far out, and the centre too.", "The shares of the highest filled and the lowest empty state are means over any states that are degenerate with them. Those within 0.3 eV can differ, since a flatter band nearby can outweigh that state.", "The rest of the states lies in shells that aren't named, such as most elements' outer s, or in no orbital, as between the atoms. Most metals' empty p shells aren't projected on, so their neighbours' counts and shares take in part of that weight.", "The d shells of Dy and Ho are wide enough to take in part of the neighbours' states, so their weight in the filled states can be too high.", "These states are calculated without spin–orbit coupling, which would split Br 4p.", "The remaining notes are on the crystal's structure and ground state.", "Dy and Ho are calculated as trivalent, with their 4f electrons held in the core, so those moments and levels are left out. Their PAW files are pslibrary's, regenerated with an added f projector that was set by agreement with VASP.", "The gap in r²SCAN+rVV10 is usually too narrow, but the 4f levels that are left out, above all Pr's and Tb's, can really lie inside a wide gap, and make the real one narrower still."], "structure": {"cell": {"a": 16.804, "b": 3.832, "c": 10.969, "beta": 121.45}, "sites": [["Dy", "4i", 0.1344, 0, 0.2862], ["Ho", "4i", 0.4198, 0, 0.0443], ["N", "4i", 0.4263, 0, 0.8466], ["Br", "4i", 0.0484, 0, 0.7407], ["Br", "4i", 0.224, 0, 0.1164], ["Br", "4i", 0.3375, 0, 0.4849]], "relaxed_in": "r²SCAN+rVV10", "starting_structure": "a calculated one from the Open Quantum Materials Database"}, "values": {"filled_shells": {"Dy 5d": {"electrons_per_atom": 1.5, "centre_eV": -2.32, "lower_mark_eV": -5.9, "upper_mark_eV": -0.7}, "Ho 5d": {"electrons_per_atom": 1.6, "centre_eV": -2.41, "lower_mark_eV": -6.4, "upper_mark_eV": -0.7}, "N 2p": {"electrons_per_atom": 4.1, "centre_eV": -1.08, "lower_mark_eV": -2.6, "upper_mark_eV": -0.3}, "Br 4p": {"electrons_per_atom": 5.3, "centre_eV": -2.65, "lower_mark_eV": -3.9, "upper_mark_eV": -1.2}}, "shares_within_0.3_eV_of_the_valence_band_top_percent": {"N 2p": 75, "Br 4p": 10, "Ho 5d": 6, "Dy 5d": 6, "the rest": 3}, "shares_within_0.3_eV_of_the_conduction_band_bottom_percent": {"Ho 5d": 53, "Br 4p": 17, "Dy 5d": 15, "N 2p": 2, "the rest": 13}, "shares_of_the_highest_filled_state_percent": {"N 2p": 81, "Br 4p": 7, "Ho 5d": 6, "Dy 5d": 3, "the rest": 4}, "shares_of_the_lowest_empty_state_percent": {"Ho 5d": 53, "Br 4p": 17, "Dy 5d": 16, "N 2p": 1, "the rest": 13}}, "ground_state": {"method": "r²SCAN+rVV10", "program": "our DFT code", "energy_above_hull_meV_per_atom": 4, "magnetic_order_without_4f_moments": "none"}, "run_times": {"this_property": ["Our DFT code, r²SCAN+rVV10 single point with density of states (12 atoms, 7×7×7 k-mesh, 15×15×15 k-mesh for the density of states): 2.3 min on 16 vCPUs (Intel Xeon)."]}}